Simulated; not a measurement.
{"formula": "SrEuAu2P2", "space_group": "P-3m1", "property": "relaxed structure and formation energy", "method": {"name": "r²SCAN", "program": "our DFT code", "known_error": "On compounds other than oxides and halides in our tests, it missed measured formation enthalpies by 0.06 eV per atom and volumes by 1.6% on average. Its competing phases and elements may have used any of our builds. Put on one zero, their energies agreed within 0.13 meV per atom in nine of ten, but about one magnetic run in fifty ended in another state."}, "notes": ["A learned potential took the relaxation's first steps, and DFT finished it. No distortion of lower symmetry was looked for, except any that an order of spins or orbitals brings, so the crystal may be unstable against one.", "The values with spin–orbit coupling rest on a further run, with no atom moved and the spins started along c. All the others leave it out. In our tests on six compounds, our DFT code and VASP differed by 0.01 eV per atom on average in the coupling's effect on the formation energy.", "The hull is built from a list of measured and predicted phases of these elements, in the same method. Most of those were relaxed by a learned potential and then loosely by DFT, which in a few left the potential's cell as it was.", "In our tests the cohesive energies of 22 transition metals missed by 0.4 eV per atom on average, and a compound carries its elements' errors in proportion.", "The states at the Fermi level are averaged over about 0.1 eV.", "Our list of phases has no other structure of this formula, so none was compared.", "r²SCAN can make the volume of a compound of divalent Eu 5% too small.", "r²SCAN can choose the wrong magnetic order in a metal."], "caution": "Some of these results are doubtful; see the notes after them.", "structure": {"cell": {"a": 4.32, "c": 8.382}, "sites": [["Sr", "1a", 0, 0, 0], ["Eu", "1b", 0, 0, 0.5], ["Au", "2d", "1/3", "2/3", 0.2568], ["P", "2d", "1/3", "2/3", 0.7433]], "relaxed_in": "r²SCAN", "before_relaxation": {"source": "a calculated one from the Open Quantum Materials Database", "space_group": "P-3m1", "cell": {"a": 4.356, "c": 8.301}, "sites": [["Sr", "1a", 0, 0, 0], ["Eu", "1b", 0, 0, 0.5], ["Au", "2d", "1/3", "2/3", 0.2603], ["P", "2d", "1/3", "2/3", 0.742]]}}, "values": {"formation_energy_eV_per_atom": -1.057, "energy_above_hull_meV_per_atom": 2, "cohesive_energy_eV_per_atom": 3.99, "band_gap_eV": 0.0, "states_at_fermi_level_per_eV_per_atom": 0.13, "unenhanced_sommerfeld_coefficient_mJ_per_K2_per_mol_of_atoms": 0.32, "density_g_per_cm3": 8.52, "volume_Å3_per_atom": 22.58, "magnetic_order": "ferromagnetic", "kind_of_order_is_decided_in_this_method": false, "net_moment_μB_per_formula_unit": 7.0, "formation_energy_with_spin_orbit_eV_per_atom": -1.071, "band_gap_with_spin_orbit_eV": 0.0, "states_at_fermi_level_with_spin_orbit_per_eV_per_atom": 0.24, "dimensions_of_bonding": 3, "is_polar": false, "nearest_neighbours_Å": {"Au–P": 2.49, "Eu–Au": 3.22, "Sr–P": 3.29}, "neighbours": {"Sr": "6 P at 3.29 Å and 6 Au at 3.29 Å [SrP₆ octahedron, angles 82 to 98°]", "Eu": "6 Au at 3.22 Å and 6 P at 3.22 Å [EuP₆ octahedron, angles 84 to 96°]", "Au": "3 P at 2.49 Å and 3 Eu at 3.22 Å [AuP₃ trigonal plane]", "P": "3 Au at 2.49 Å, 3 Eu at 3.22 Å and 3 Sr at 3.29 Å"}, "lowest_mixture_of_other_formulas": [{"formula": "EuAuP", "space_group": "P6_3/mmc", "share_of_atoms": 0.5, "formation_energy_eV_per_atom": -1.067, "structure_is_from": "the Materials Project"}, {"formula": "SrAuP", "space_group": "P6_3/mmc", "share_of_atoms": 0.5, "formation_energy_eV_per_atom": -1.051, "structure_is_from": "the Materials Project"}], "energy_above_that_mixture_meV_per_atom": 2}, "notes_on_the_results": {"notes": ["Through its 6 P, Sr shares faces with 2 Eu, edges with 6 Sr and 6 Au, and corners with 12 Eu and 6 Au. Through its 6 P, Eu shares faces with 2 Sr, edges with 6 Eu and 6 Au, and corners with 12 Sr and 6 Au. Through its 3 P, Au shares edges with 3 Sr and 3 Eu, and corners with 3 Sr, 3 Eu and 6 Au (Au–P–Au 120°).", "The formation energy is relative to fcc Sr (ferromagnetic in r²SCAN, unlike the real metal; the moments lower that metal by about 8 meV per Sr atom), distorted bcc Eu (antiferromagnetic in r²SCAN), fcc Au and black P (measured enthalpies usually start from red P or else from white P, which lies higher).", "The magnetic order is undecided, since the lowest states are too close to rank with confidence.", "It has no gap, as the valence and conduction bands overlap, by at least 0.63 eV. r²SCAN puts europium's filled 4f states too high, which often closes a gap, and then makes its magnetic order unreliable. In that functional the crystal's electrons nearly fill whole bands, so the real one may well be a semiconductor.", "With spin–orbit coupling it has no gap, as the valence and conduction bands, of both spins together, overlap by at least 0.42 eV. Without it there is none, as they overlap by at least 0.58 eV. The two overlaps come from different k-points, so a change in them needn't all be the coupling's."]}, "run_times": {"relaxation_and_ground_state": ["The learned potential PET-OMat, first guess at the structure, which DFT may not use (6 atoms): 11 s on 4 vCPUs (AMD EPYC).", "Our DFT code, r²SCAN single point, 6 runs (6 atoms, spin-polarised): from 12 s (81 k-points) to 64 s (882 k-points) on 4 vCPUs (Intel Xeon), summing to 2.6 min.", "Our DFT code, r²SCAN single point, 6 runs (spin-polarised): from 15 s (12 atoms, 225 k-points, light settings) to 96 s (24 atoms, 144 k-points, light settings) on 16 vCPUs (Intel Xeon), summing to 4.3 min.", "Our DFT code, r²SCAN relaxation (6 atoms, 375 k-points, spin-polarised, 4 steps): 9 s on 16 vCPUs (Intel Xeon).", "Our DFT code, r²SCAN single point with band energies, 4 runs (6 atoms, 882 k-points, spin-polarised): from 15 s (bands at 50 k-points) to 42 s (bands at 584 k-points) on 16 vCPUs (Intel Xeon), summing to 1.8 min.", "Our DFT code, r²SCAN single point with density of states (6 atoms, 196 k-points, 1,568-point k-mesh for the density of states, spin-polarised): 12 s on 16 vCPUs (Intel Xeon).", "Our DFT code, r²SCAN+SOC single point with density of states (6 atoms, 196 k-points, 1,568-point k-mesh for the density of states): 21 s on 16 vCPUs (Intel Xeon).", "Our DFT code, r²SCAN+SOC single point with band energies (6 atoms, 196 k-points, bands at 14 k-points): 21 s on 16 vCPUs (Intel Xeon).", "Together these used 2.1 vCPU-hours."]}}